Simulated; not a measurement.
{"formula": "Sc4Ru5Sn", "space_group": "P4/mmm", "property": "Bader charges", "method": {"name": "r²SCAN, with Bader's analysis of the density", "program": "our DFT code", "known_error": "In our tests on over 100 crystals, our DFT code's and VASP's mean charges of an element differed by 0.01 e in the median, and by about 0.3 e at most, in perchlorates, where our DFT code's match a calculation with all the electrons."}, "notes": ["Sites are numbered by element in the order of the structure's list, and are given only where an element's atoms differ by 0.05 e or more.", "A Bader charge is not an oxidation state: in a salt it's usually smaller, and in an alloy it also counts how the atoms share the space.", "Our own script averages the atoms' charges, and gives any maximum of the density on a bond between two like atoms of a non-metal or metalloid to those atoms.", "Electrons between the atoms, as in an electride, count as an atom's unless the density has a maximum there.", "The values leave out spin–orbit coupling."], "values": {"mean_charges_e": {"Sc": 1.5, "Ru": -1.31, "Sn": 0.55}, "charges_of_unlike_sites_e": {"Ru1": -1.5, "Ru2": -1.48, "Ru3": -1.04}, "mean_basin_volumes_Å3": {"Sc": 10.0, "Ru": 21.5, "Sn": 15.6}}, "structure": {"cell": {"a": 3.205, "c": 15.877}, "sites": [["Sc", "2g", 0, 0, 0.1002], ["Sc", "2g", 0, 0, 0.3006], ["Ru", "1c", 0.5, 0.5, 0], ["Ru", "2h", 0.5, 0.5, 0.2009], ["Ru", "2h", 0.5, 0.5, 0.403], ["Sn", "1b", 0, 0, 0.5]], "relaxed_in": "r²SCAN", "starting_structure": "a calculated one from the Alexandria database"}, "ground_state": {"method": "r²SCAN", "program": "our DFT code", "energy_above_hull_meV_per_atom": 45, "magnetic_order": "none"}, "run_times": {"this_property": ["Our DFT code, r²SCAN single point with Bader charges (10 atoms, 512 k-points): 22 s on 4 vCPUs (AMD EPYC)."]}}